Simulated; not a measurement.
{"formula": "Ba(O2)5", "space_group": "P4/mmm", "property": "a calculation that gave no result", "of": {"calculation": "the dielectric response"}, "method": {"name": "the dielectric response, for the crystal as relaxed in r²SCAN+rVV10", "program": "dft"}, "notes": ["The remaining notes are on the crystal's structure and ground state.", "A real form can lie above another if it is made at high pressure or temperature. DFT can also misrank two forms, as r²SCAN puts rutile above anatase, and hcp Co above bcc.", "Where the moments lie on non-metals, the gap in r²SCAN+rVV10 can be far narrower than a hybrid functional's.", "r²SCAN+rVV10 can choose the wrong magnetic order, or give one to a crystal that really has none."], "caution": "The crystal's structure or ground state is in some doubt; see the notes after the results.", "structure": {"cell": {"a": 6.147, "c": 5.133}, "sites": [["Ba", "1a", 0, 0, 0], ["O", "2h", 0.5, 0.5, 0.1176], ["O", "8s", 0.3989, 0, 0.2035]], "relaxed_in": "r²SCAN+rVV10", "starting_structure": "a calculated one from the Alexandria database"}, "ground_state": {"method": "r²SCAN+rVV10", "program": "dft", "energy_above_hull_meV_per_atom": 189, "magnetic_order": "antiferromagnetic", "kind_of_order_is_decided_in_this_method": false}, "notes_on_the_results": {"notes": ["The electrons settled in another magnetic state.", "Perturbation theory here doesn't take r²SCAN+rVV10 with spin. So this calculation moves atoms for the vibrations and the Born charges, and takes the electronic permittivity from HSE06, or failing that from PBEsol. It also repeats the whole in PBEsol, for comparison. But where the gap on the k-mesh is under 0.3 eV, it first relaxes the crystal again, with a U or in PBEsol, and in PBEsol perturbation theory gives everything.", "The remaining notes are on the crystal's structure and ground state.", "Another structure of this formula, one from the Materials Project in space group P4/mcc, lies 22 meV per atom below the crystal.", "The magnetic order is undecided, since the lowest states are too close to rank with confidence."]}, "run_times": {"this_calculation": ["PBEsol single point (22 atoms, 36 k-points, spin-polarised): 14 s on 4 vCPUs (AMD EPYC).", "PBEsol relaxation, unconverged (22 atoms, 75 k-points, spin-polarised, 30 steps): 3.2 min on 16 vCPUs (AMD EPYC).", "PBEsol relaxation, 3 runs (22 atoms, spin-polarised): from 11 s (50 k-points, 2 steps) to 30 s (75 k-points, 16 steps) on 16 vCPUs (AMD EPYC), summing to 54 s.", "PBEsol single point with band energies, 2 runs (22 atoms, 50 k-points, spin-polarised): 10 s (bands at 8 k-points) and 18 s (bands at 26 k-points) on 16 vCPUs (AMD EPYC).", "PBEsol DFPT Γ-point phonons, permittivity and Born charges with their ground state (22 atoms, 50 k-points, further k-points of its own for the field's response, spin-polarised): 2.9 min on 16 vCPUs (AMD EPYC).", "Together these used 2.0 vCPU-hours."]}}